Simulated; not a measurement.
{"formula": "SiH2Br6", "space_group": "C2/c", "property": "band gap", "method": {"name": "HSE06, without phonons or spin–orbit coupling, but for the values that name the coupling", "program": "dft", "known_error": "In our tests on crystals of molecules or rare-gas atoms, HSE06's gap was 2 to 4.6 eV narrower than our G₀W₀'s and 3.8 narrower than one measured band gap, though 0.3 above one edge of absorption."}, "notes": ["HSE06's band edges were sought on its k-mesh, at points where the ground state's bands lie at or near their edges, and where its own levels pointed to a narrower gap. So a place that symmetry doesn't fix is usually taken from those bands, and is only rough.", "Coordinates of k are in the reciprocal axes of the conventional cell."], "values": {"band_gap_eV": 5.29, "gap_type": "indirect", "valence_top_at": "near k = (0.58, 0.06, −0.2)", "conduction_bottom_at": "Γ", "least_direct_gap_eV": 5.32, "least_direct_gap_at": "Γ", "band_gap_with_spin_orbit_eV": 5.23}, "structure": {"cell": {"a": 12.588, "b": 16.084, "c": 5.571, "beta": 116.52}, "sites": [["Si", "4e", 0, 0.1747, 0.25], ["H", "8f", 0.1401, 0.4819, 0.2958], ["Br", "8f", 0.1123, 0.0952, 0.1369], ["Br", "8f", 0.1138, 0.2534, 0.5902], ["Br", "8f", 0.1393, 0.4223, 0.0981]], "relaxed_in": "r²SCAN+rVV10", "starting_structure": "a calculated one from the Alexandria database"}, "ground_state": {"method": "r²SCAN+rVV10", "program": "dft", "energy_above_hull_meV_per_atom": 13, "band_gap_eV": 4.52, "magnetic_order": "none"}, "notes_on_the_results": {"notes": ["The gap with spin–orbit coupling is HSE06's, less the 0.06 eV that the coupling takes from the gap in r²SCAN on this structure."]}, "run_times": {"this_property": ["HSE06 single point with band energies (18 atoms, 18 k-points, bands at 6 k-points): 11 s on 16 vCPUs (AMD EPYC).", "r²SCAN single point (18 atoms, 24 k-points): 11 s on 4 vCPUs (Intel Xeon).", "r²SCAN single point (18 atoms, 90 k-points): 10 s on 16 vCPUs (Intel Xeon).", "r²SCAN single point with band energies, 2 runs (18 atoms, 24 k-points): 7 s (bands at 30 k-points) and 12 s (bands at 57 k-points) on 16 vCPUs (Intel Xeon).", "r²SCAN single point with band energies (18 atoms, 24 k-points, bands at 15 k-points): 20 s on 4 vCPUs (Intel Xeon).", "r²SCAN+SOC single point with band energies (18 atoms, 24 k-points, with a search for the band edges over many further k-points): 19 s on 16 vCPUs (Intel Xeon).", "Together these used 18 vCPU-minutes.", "Of these, the runs added for a study of the band edges with spin–orbit coupling (methods run: r²SCAN, r²SCAN+SOC) used 15 vCPU-minutes.", "A calculation may also rest on runs that weren't added for it."]}}